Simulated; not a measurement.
{"formula": "AgPdF4", "space_group": "I4/mcm", "property": "electric field gradients and quadrupole couplings", "method": {"name": "r²SCAN", "program": "dft", "known_error": "In our tests on 74 crystals, none a known magnet or with a U, 83 quadrupole couplings lay typically 10% from the measured ones, but small ones can be far off, and in four salts with nearly degenerate d orbitals Fe's Mössbauer splittings were mostly 1.6 to 3 times too large."}, "notes": ["The gradients are for atoms at rest. Vzz is the tensor's principal value of largest size.", "The gradients are those of the magnetic state, whose order, uneven filling of the orbitals or slight distortion can give a site a gradient or an asymmetry that the structure's symmetry forbids. Where it makes a site's atoms differ, the largest is given.", "The remaining notes are on the crystal's structure and ground state.", "Without a U, r²SCAN can turn an insulating oxide or halide with moments into a metal.", "r²SCAN can give a metal moments that are too large, or that the real one lacks, and can choose the wrong order."], "caution": "Some of these results are doubtful; see the notes after them.", "values": {"sites": {"Ag": {"Vzz_1e21_V_per_m2": -1.81, "asymmetry": 0.0, "Vzz_axis": "along c"}, "Pd": {"Vzz_1e21_V_per_m2": null}, "F": {"Vzz_1e21_V_per_m2": 15.6, "asymmetry": 0.05}}}, "structure": {"cell": {"a": 5.407, "c": 11.031}, "sites": [["Ag", "4a", 0, 0, 0.25], ["Pd", "4d", 0, 0.5, 0], ["F", "16l", 0.1902, 0.6902, 0.1183]], "relaxed_in": "r²SCAN", "starting_structure": "a calculated one from the Open Quantum Materials Database"}, "ground_state": {"method": "r²SCAN", "program": "dft", "energy_above_hull_meV_per_atom": 55, "magnetic_order": "ferromagnetic", "kind_of_order_is_decided_in_this_method": false}, "notes_on_the_results": {"notes": ["In 10²¹ V/m², Vzz comes out as +7.23 (asymmetry 0.53) at Pd. That isn't given as a value, since it's what is left of large parts that cancel, on which our codes have disagreed.", "By Löwdin's projections, Ag's d orbitals hold 9.79 electrons, and dxy + dx²−y² − (dxz + dyz)/2 − dz² is −0.01, with z along the axis of Vzz. These counts move charge from anions to cations, so they compare only between sites with like neighbours, and to about 0.03 electron. A positive imbalance makes Vzz more positive, but uneven p orbitals, which aren't counted, often outweigh it.", "At F, a coarser mesh of k-points may change the gradient by up to a quarter, or by 0.04 × 10²¹ V/m² where it is small.", "The remaining notes are on the crystal's structure and ground state.", "Another structure of this formula, one from Alexandria in space group P2_1/c, lies 44 meV per atom below the crystal.", "The magnetic order is undecided, since the lowest states are too close to rank with confidence."]}, "run_times": {"this_property": ["r²SCAN single point with electric field gradients, 2 runs (12 atoms, spin-polarised): 22 s (600 k-points) and 37 s (1,152 k-points) on 16 vCPUs (AMD EPYC).", "r²SCAN single point (12 atoms, 600 k-points, spin-polarised): 27 s on 16 vCPUs (AMD EPYC).", "Together these used 23 vCPU-minutes."]}}